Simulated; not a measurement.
{"formula": "C11H8FeN4O7", "space_group": "P-1", "property": "refractive index and optical absorption", "method": {"name": "r²SCAN+rVV10 by independent particles, moved to HSE06's gap, without excitons, local fields, phonons or spin–orbit coupling", "program": "dft", "known_error": "Our tests don't cover a spectrum that fails its checks."}, "notes": ["HSE06 can hold up moments and open a false gap in a compound that is really a metal, as many with one d electron or a mixed valence are.", "Coordinates of k are in the reciprocal axes of the conventional cell.", "The remaining notes are on the crystal's structure and ground state.", "Without a U, the gap in r²SCAN+rVV10 of a compound with moments on an open d shell can be several times too narrow.", "r²SCAN+rVV10 can choose the wrong magnetic order, or give one to a crystal that really has none."], "caution": "Some of these results are doubtful; see the notes after them.", "values": {"refractive_index_at_589_nm": null, "onset_of_direct_absorption_at_1_per_μm_eV": null}, "structure": {"cell": {"a": 6.767, "b": 10.901, "c": 10.954, "alpha": 108.14, "beta": 98.49, "gamma": 109.23}, "sites": [["Fe", "2i", 0.2138, 0.4133, 0.2178], ["C", "2i", 0.1005, 0.9697, 0.3489], ["C", "2i", 0.2107, 0.7847, 0.0291], ["C", "2i", 0.2112, 0.2064, 0.3665], ["C", "2i", 0.2265, 0.1137, 0.4282], ["C", "2i", 0.3545, 0.1629, 0.5585], ["C", "2i", 0.3806, 0.0746, 0.6313], ["C", "2i", 0.3872, 0.8782, 0.1411], ["C", "2i", 0.3995, 0.6926, 0.2292], ["C", "2i", 0.4639, 0.8334, 0.2372], ["C", "2i", 0.4584, 0.0194, 0.1529], ["C", "2i", 0.4853, 0.3062, 0.6453], ["O", "2i", 0.022, 0.4984, 0.3183], ["O", "2i", 0.2161, 0.6733, 0.5586], ["O", "2i", 0.2114, 0.4399, 0.8595], ["O", "2i", 0.2689, 0.5779, 0.1368], ["O", "2i", 0.289, 0.9454, 0.5873], ["O", "2i", 0.4162, 0.3511, 0.1129], ["O", "2i", 0.4907, 0.5825, 0.372], ["N", "2i", 0.0093, 0.1454, 0.723], ["N", "2i", 0.0606, 0.7125, 0.9371], ["N", "2i", 0.1931, 0.2789, 0.3115], ["N", "2i", 0.4977, 0.8688, 0.848], ["H", "2i", 0.0623, 0.4715, 0.7388], ["H", "2i", 0.094, 0.5749, 0.4115], ["H", "2i", 0.1547, 0.6367, 0.621], ["H", "2i", 0.1574, 0.3372, 0.8273], ["H", "2i", 0.2402, 0.7722, 0.5886], ["H", "2i", 0.1951, 0.4742, 0.9491], ["H", "2i", 0.4593, 0.2794, 0.1312], ["H", "2i", 0.4501, 0.5682, 0.874]], "relaxed_in": "r²SCAN+rVV10", "starting_structure": "a measured one from the Crystallography Open Database"}, "ground_state": {"method": "r²SCAN+rVV10", "program": "dft", "energy_above_hull_meV_per_atom": 290, "magnetic_order": "ferromagnetic", "kind_of_order_is_decided_in_this_method": false}, "notes_on_the_results": {"notes": ["The unshifted direct gap is under 0.15 eV. The dipoles grow as one over that gap, and a shift doesn't shrink them, so the absorption near the edge can be far too high. So none of the figures in these notes is given as a value.", "Optical spectrum by independent particles, in the DFT code with r²SCAN+rVV10, without excitons, local fields, phonons or spin–orbit coupling. Every transition is moved up by 1.07 eV, which makes the least direct gap 1.16 eV, as in HSE06. The band gap in HSE06 is 1.08 eV, and without phonons nothing is absorbed between the two.", "The transition across r²SCAN+rVV10's least direct gap, at a point near k = (0.43, 0.24, −0.39), is weak: its Kane energy 2|p|²/m is 0.06 eV, as a mean over polarisations. The first one at that point whose mean Kane energy is 1 eV or more lies 1.38 eV higher. But absorption is strong just above that gap, from transitions at other k-points, so this one doesn't describe the edge, which is given no Kane energy.", "Averaged over polarisations, absorption reaches 1 per μm (10⁴ cm⁻¹) at 1.16 eV, which is 0.08 eV above the band gap of 1.08 eV, and 10 per μm at 1.16 eV. At 589 nm (2.10 eV) it is 3.2 per μm.", "Some polarisation reaches 1 per μm at 1.16 eV, and at 1.34 eV all of them do, a spread of 0.19 eV. The first polarisation lies at 32° from c and the last at 27° from a, 85° apart.", "Up to 8 eV, the mean ε₂, smoothed by 0.1 eV, has 6 peaks, of which the lowest in energy and the most prominent are 7.7 at 2.5 eV, 5.4 at 2.8 eV, 1.4 at 4.0 eV and 2.5 at 6.3 eV.", "With the ions held, the mean permittivity is 6.92 in the static limit, for a long-wave index of 2.63 and a birefringence of 2.167. At 589 nm the mean refractive index is 2.29 (1.50 at 27° from a, 2.13 at 16° from b and 3.01 at 42° from c), with a birefringence of 1.519. That photon's energy lies above the direct gap, so the index there is the real part of a complex one, and can change fast with the wavelength. The mean index doesn't rise from 656 nm to 486, where it is 1.89 and 1.67, so it has no Abbe number.", "Sunlight (AM1.5G) offers 44.6 mA/cm² above the band gap of 1.08 eV, of which a film 500 nm thick on a mirror, with no reflection at its front, absorbs 34.7 by direct transitions. With only the radiative loss of a perfect absorber with that gap, the film's efficiency would be 25.0%.", "The shift exceeds the gap that it corrects, so the strength of the absorption near the edge is uncertain. In a magnet one shift for all transitions is crude, and those within an ion's own shell, which colour many such crystals, are missing. Local fields would lower the index and the absorption most for light polarised perpendicular to its chains.", "The remaining notes are on the crystal's structure and ground state.", "Its volume ends 5% smaller than in the measured structure from which it began. The calculation leaves out thermal and zero-point expansion.", "The magnetic order is undecided, since the lowest states are too close to rank with confidence."]}, "run_times": {"this_property": ["HSE06 single point with band energies (62 atoms, 12 k-points, bands at 12 k-points, spin-polarised): 1.7 min on 32 vCPUs (AMD EPYC).", "r²SCAN+rVV10 single point with independent-particle optics (62 atoms, 192 k-points, 305 bands, k·p interpolation between the k-points, spin-polarised): 11 min on 16 vCPUs (AMD EPYC).", "r²SCAN+rVV10 single point with independent-particle optics (62 atoms, 192 k-points, 1 k-point for the optics, 79 empty bands, spin-polarised): 10 min on 16 vCPUs (AMD EPYC).", "Together these used 6.4 vCPU-hours."]}}